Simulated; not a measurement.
{"material": "amorphous SiO₂/largely crystalline HfO₂ with an oxide layer of 75% Ho and 25% U", "family": "dipole layers between amorphous silica and largely crystalline hafnia", "design": {"dopant": "U", "codopant": "Ho", "share": 75}, "added_cations_1e14_per_cm2": {"Ho": 5.44, "U": 1.81}, "method": "Learned potentials made this structure. NEP89 quenched the two films, and PET-MAD relaxed them, and then, with every mass set to 25 u, melted the middle of the stack at 5000 K, held it at 3200 K for 4.5 ps, cooled it to 1400 K in 9 ps and then to 100 K, and relaxed it. r²SCAN in our DFT code at 500 eV (PAW, Γ point, dipole correction) then relaxed it for up to 12 steps, towards 0.12 eV/Å. Atoms tagged 0 stayed where the potentials put them, and those tagged 2 moved as one body. The undoped stacks' and crystalline oxides' values were calculated beforehand in our DFT code, with the same PAW files. A threshold shift is the vacuum step of a blank, which is the same stack with a layer of HfO₂, less this stack's. The learned potential is poor for open 4f shells, so it melted Y in place of Ho, and only the DFT relaxation tells the two apart. There Ho is trivalent, with its 4f electrons held in the core, so their levels are left out of the gap.", "check_against_measurements": "This method missed its check: for six elements, differences between mean shifts were 0.32 V off, where 0.25 was allowed and predicting no change gives 0.44. That supports a large change's direction, and not its size. The other quantities are unchecked. No measured shift was compared for Ho. No measured shift was compared for U.", "limits": "There is no silicon channel, gate metal or fixed charge, and the layer was put at the interface by hand. The potentials have no explicit long-range electrostatics. PET-MAD's energies favour large dipoles more than r²SCAN's do, so it probably exaggerates differences between layers. The slab's free faces can set its gap. The melt's height is fixed by an assumed volume for each oxide, which the added thickness mostly repeats.", "note": "This is one small glass. Its step scatters from glass to glass by 0.6 to 1.2 V, depending on the layer, so only the mean of many is a prediction. A state's shares are as our DFT code divides it among the atoms, and another division would give other shares.", "caution": "Some of these results are doubtful; see the notes after them.", "zero_of_the_shifts": "The blank only adds HfO₂ to HfO₂, which should shift nothing, yet its vacuum step lies 0.26 ± 0.05 V from that of the stack with no layer, for an unknown cause. So the zero of these shifts is unsure by about that much, and those from the blank were mostly more negative than the measured ones. This layer's mean shift is negative from the blank and positive from the stack with no layer, so the calculation doesn't show which way it moves a threshold.", "threshold_shift_of_all_cells_V": {"mean": -0.225, "standard_error": 0.073, "cells": 126, "mean_from_the_stack_with_no_layer": 0.042}, "r2SCAN": {"vacuum_step_hafnia_less_silica_eV": -0.934, "slab_gap_eV": 1.746, "highest_filled_state_shares": {"O": 0.95, "Si": 0.0, "Hf": 0.04, "Ho": 0.0, "U": 0.0}, "lowest_empty_state_shares": {"O": 0.12, "Si": 0.0, "Hf": 0.01, "Ho": 0.0, "U": 0.87}, "threshold_shift_V": -0.896, "largest_force_left_eV_per_angstrom": 0.371, "dopants": {"Ho": {"effective_coordination_number": 5.05, "oxygen_bond_angstrom": 2.225, "share_of_its_oxygens_on_Si": 0.41, "share_of_its_oxygens_on_Hf": 0.55}, "U": {"effective_coordination_number": 5.05, "oxygen_bond_angstrom": 2.051, "share_of_its_oxygens_on_Si": 0.23, "share_of_its_oxygens_on_Hf": 0.62}}, "Si_O_Si_bridges": 41, "oxygens_on_one_Si": 14, "O_O_bonds": 0}, "structure_from_the_learned_potentials": {"cell_angstrom": [10.5, 10.5, 29.0], "elements": "O O Si O O Si O O O O Si Si O Si O O Si Si Si O Si O O O Si Si O O O O Si Si O O O O Si O O O O O Si O Si Si O Si O O O O Si O O O O O O O O Si O Si Si Si O O Si O O O O O Hf O O O O O O Hf Hf Hf Hf O Hf Hf O O O O O O O Hf O Hf O O O O O O Hf O Hf Hf O O Hf O Hf O O O O O Hf Hf Hf O O Hf O O O Hf O O O Hf Hf O O Hf O O O O Hf Hf O O Ho O O O Ho Ho O O Ho O U O O O O O O Ho Ho O O U O", "tags": "10011100110111100111001010010100011010000001010000110001011001111111010121122121211112211111222221211221122211222122111111112222111221221211222211111111111111111111111", "positions_angstrom": [[10.139, 6.244, 10.464], [4.109, 6.675, 7.168], [1.584, 4.051, 7.692], [5.94, 9.49, 11.828], [5.592, 3.614, 10.873], [10.338, 4.63, 10.218], [2.352, 7.379, 5.415], [8.678, 5.124, 7.309], [3.441, 2.259, 9.9], [9.089, 3.855, 9.435], [1.629, 8.667, 6.136], [7.064, 4.892, 14.62], [5.128, 9.64, 14.285], [1.862, 8.882, 9.324], [5.17, 0.3, 9.79], [1.655, 8.47, 7.762], [7.398, 9.168, 8.225], [2.886, 7.89, 11.825], [6.528, 0.021, 10.627], [6.597, 4.585, 18.897], [3.836, 0.393, 5.993], [2.869, 3.189, 7.224], [1.316, 7.556, 12.169], [0.127, 3.354, 7.527], [0.464, 6.552, 14.928], [7.943, 5.652, 5.945], [7.91, 9.407, 5.125], [0.411, 8.743, 10.05], [6.96, 10.434, 7.304], [2.914, 7.954, 10.173], [5.672, 6.67, 7.588], [6.789, 10.482, 5.684], [5.194, 10.15, 5.443], [2.441, 10.403, 9.486], [3.271, 9.415, 12.358], [5.534, 3.272, 6.35], [10.477, 7.668, 11.217], [0.074, 8.82, 5.648], [6.182, 8.06, 8.284], [6.534, 6.389, 6.257], [7.602, 4.289, 5.072], [2.514, 9.981, 5.741], [3.943, 3.288, 5.994], [9.22, 8.219, 12.106], [9.007, 8.393, 5.85], [4.69, 10.089, 12.826], [3.984, 0.674, 7.599], [2.973, 6.073, 6.162], [8.116, 2.613, 6.975], [3.692, 1.853, 5.24], [10.178, 3.987, 11.704], [1.257, 4.387, 9.36], [9.042, 3.619, 7.823], [3.614, 4.779, 5.34], [7.008, 1.477, 5.039], [6.361, 6.198, 11.009], [8.846, 6.849, 5.298], [10.402, 5.756, 16.275], [8.311, 3.984, 13.816], [8.65, 8.45, 7.449], [5.913, 5.393, 8.556], [3.761, 0.809, 9.196], [9.853, 0.02, 15.821], [9.937, 4.135, 13.336], [3.888, 3.531, 10.833], [5.542, 5.168, 10.139], [7.81, 8.939, 14.704], [7.293, 1.228, 11.266], [7.038, 2.917, 5.809], [7.585, 9.626, 9.749], [1.665, 5.462, 6.914], [3.16, 3.582, 12.278], [0.526, 5.887, 23.954], [1.647, 2.348, 20.119], [2.977, 4.176, 19.766], [8.166, 7.628, 21.946], [5.446, 0.633, 22.141], [9.473, 2.324, 20.33], [8.211, 2.376, 23.9], [9.698, 0.702, 18.371], [0.521, 2.387, 23.96], [3.27, 7.748, 16.399], [2.762, 7.624, 19.799], [8.225, 7.768, 19.81], [3.348, 0.6, 16.486], [0.519, 9.39, 23.961], [6.918, 4.128, 23.527], [5.49, 9.186, 18.641], [4.59, 6.311, 15.834], [5.27, 1.49, 16.232], [10.469, 8.065, 14.987], [2.11, 6.499, 15.022], [8.166, 4.125, 21.942], [8.211, 9.373, 23.906], [5.446, 4.133, 22.137], [1.668, 7.638, 23.532], [0.196, 0.635, 22.144], [2.78, 0.616, 19.809], [2.916, 7.644, 21.945], [6.998, 10.41, 17.759], [0.398, 3.037, 13.951], [8.166, 0.624, 21.948], [5.446, 7.636, 22.139], [4.201, 4.358, 18.089], [5.657, 5.784, 17.563], [0.194, 7.637, 22.145], [4.33, 2.383, 22.426], [6.917, 7.628, 23.53], [7.061, 2.152, 19.667], [1.736, 7.327, 17.754], [1.666, 0.638, 23.535], [8.216, 5.872, 23.9], [9.582, 2.382, 22.429], [4.158, 2.531, 20.207], [5.77, 2.381, 23.954], [2.962, 9.389, 23.905], [7.193, 6.379, 14.092], [1.825, 1.091, 17.862], [8.137, 3.937, 19.863], [0.305, 2.363, 18.678], [6.438, 10.444, 15.701], [9.401, 9.347, 20.324], [2.219, 9.464, 16.128], [8.184, 0.478, 19.691], [2.917, 4.136, 21.941], [2.967, 5.888, 23.896], [2.964, 2.391, 23.903], [9.584, 5.882, 22.428], [1.498, 4.138, 18.227], [4.131, 9.265, 20.291], [3.941, 5.896, 20.353], [9.58, 9.384, 22.432], [6.915, 0.628, 23.532], [1.719, 9.407, 19.481], [5.773, 5.881, 23.951], [4.334, 5.884, 22.423], [9.04, 5.867, 20.219], [0.196, 4.132, 22.143], [1.362, 6.028, 19.968], [2.766, 1.785, 15.096], [1.671, 4.135, 23.53], [4.329, 9.385, 22.43], [5.768, 9.381, 23.958], [2.917, 0.642, 21.948], [1.993, 1.796, 13.22], [6.912, 4.835, 16.241], [6.706, 7.392, 18.433], [6.905, 9.386, 20.088], [6.537, 2.344, 12.919], [3.775, 5.28, 13.945], [9.478, 3.971, 18.337], [10.381, 5.666, 13.701], [5.478, 2.523, 18.287], [4.164, 7.476, 18.274], [9.405, 9.816, 14.078], [4.293, 0.559, 18.48], [3.887, 6.867, 12.547], [7.486, 0.97, 14.332], [4.772, 9.293, 16.661], [4.583, 1.182, 12.667], [9.626, 7.623, 18.276], [0.4, 9.481, 17.505], [7.09, 7.567, 12.432], [5.725, 4.178, 13.971], [3.881, 5.016, 10.116], [0.234, 5.824, 18.261], [0.381, 0.124, 13.189]]}, "structure_after_r2SCAN": {"cell_angstrom": [10.5, 10.5, 29.0], "elements": "O O Si O O Si O O O O Si Si O Si O O Si Si Si O Si O O O Si Si O O O O Si Si O O O O Si O O O O O Si O Si Si O Si O O O O Si O O O O O O O O Si O Si Si Si O O Si O O O O O Hf O O O O O O Hf Hf Hf Hf O Hf Hf O O O O O O O Hf O Hf O O O O O O Hf O Hf Hf O O Hf O Hf O O O O O Hf Hf Hf O O Hf O O O Hf O O O Hf Hf O O Hf O O O O Hf Hf O O Ho O O O Ho Ho O O Ho O U O O O O O O Ho Ho O O U O", "tags": "10011100110111100111001010010100011010000001010000110001011001111111010121122121211112211111222221211221122211222122111111112222111221221211222211111111111111111111111", "positions_angstrom": [[10.245, 6.019, 10.512], [4.109, 6.675, 7.168], [1.584, 4.051, 7.692], [6.095, 9.258, 11.832], [5.752, 3.452, 10.644], [10.452, 4.427, 10.197], [2.352, 7.379, 5.415], [8.678, 5.124, 7.309], [3.517, 2.118, 9.897], [9.126, 3.793, 9.436], [1.629, 8.667, 6.136], [7.398, 4.399, 14.413], [5.258, 9.321, 14.309], [1.973, 8.753, 9.325], [5.246, 0.139, 9.798], [1.655, 8.47, 7.762], [7.398, 9.168, 8.225], [3.094, 7.665, 11.76], [6.597, -0.114, 10.658], [7.268, 3.513, 18.564], [3.836, 0.393, 5.993], [2.869, 3.189, 7.224], [1.536, 7.287, 12.141], [0.127, 3.354, 7.527], [1.006, 5.912, 14.84], [7.943, 5.652, 5.945], [7.91, 9.407, 5.125], [0.55, 8.536, 10.079], [6.96, 10.434, 7.304], [3.054, 7.792, 10.107], [5.672, 6.67, 7.588], [6.789, 10.482, 5.684], [5.194, 10.15, 5.443], [2.546, 10.263, 9.537], [3.405, 9.202, 12.321], [5.534, 3.272, 6.35], [10.693, 7.413, 11.2], [0.074, 8.82, 5.648], [6.182, 8.06, 8.284], [6.534, 6.389, 6.257], [7.602, 4.289, 5.072], [2.514, 9.981, 5.741], [3.943, 3.288, 5.994], [9.442, 7.939, 12.117], [9.007, 8.393, 5.85], [4.833, 9.782, 12.834], [3.984, 0.674, 7.599], [2.973, 6.073, 6.162], [8.116, 2.613, 6.975], [3.692, 1.853, 5.24], [10.466, 3.631, 11.594], [1.362, 4.293, 9.34], [9.042, 3.619, 7.823], [3.614, 4.779, 5.34], [7.008, 1.477, 5.039], [6.518, 6.033, 10.97], [8.846, 6.849, 5.298], [11.105, 4.872, 16.072], [8.662, 3.56, 13.656], [8.65, 8.45, 7.449], [5.913, 5.393, 8.556], [3.843, 0.681, 9.203], [10.561, -0.608, 15.706], [10.276, 3.726, 13.216], [4.088, 3.345, 10.8], [5.639, 5.04, 10.11], [8.288, 8.195, 14.601], [7.34, 1.077, 11.357], [7.038, 2.917, 5.809], [7.682, 9.564, 9.748], [1.665, 5.462, 6.914], [3.47, 3.285, 12.302], [1.21, 4.85, 23.711], [2.287, 1.352, 19.858], [3.601, 3.16, 19.535], [8.85, 6.592, 21.703], [6.13, -0.404, 21.898], [10.139, 1.328, 20.077], [8.894, 1.34, 23.657], [10.362, -0.34, 18.189], [1.204, 1.35, 23.716], [3.902, 6.842, 16.259], [3.394, 6.624, 19.599], [8.885, 6.755, 19.6], [3.948, -0.209, 16.128], [1.203, 8.353, 23.718], [7.602, 3.091, 23.284], [6.142, 8.201, 18.46], [5.041, 5.318, 15.715], [5.879, 0.708, 16.016], [11.012, 7.407, 15.184], [2.642, 5.848, 14.748], [8.85, 3.089, 21.699], [8.894, 8.337, 23.663], [6.129, 3.096, 21.894], [2.352, 6.602, 23.289], [0.88, -0.402, 21.9], [3.427, -0.383, 19.548], [3.6, 6.607, 21.702], [7.6, 9.6, 17.606], [0.731, 2.622, 13.827], [8.85, -0.412, 21.704], [6.129, 6.599, 21.896], [4.822, 3.284, 17.901], [6.204, 4.826, 17.451], [0.877, 6.601, 21.902], [5.014, 1.347, 22.184], [7.6, 6.592, 23.287], [7.701, 1.154, 19.536], [2.37, 6.341, 17.576], [2.35, -0.399, 23.292], [8.899, 4.836, 23.658], [10.265, 1.346, 22.186], [4.796, 1.463, 19.971], [6.453, 1.344, 23.711], [3.646, 8.352, 23.662], [7.093, 5.849, 13.792], [2.452, 0.098, 17.629], [8.787, 2.912, 19.614], [0.948, 1.35, 18.405], [7.006, 9.534, 15.657], [10.062, 8.323, 20.097], [2.94, 8.572, 15.969], [8.857, -0.506, 19.505], [3.601, 3.099, 21.698], [3.651, 4.851, 23.653], [3.648, 1.354, 23.66], [10.267, 4.845, 22.185], [2.118, 3.17, 17.977], [4.786, 8.276, 20.064], [4.641, 4.868, 20.091], [10.263, 8.348, 22.189], [7.599, -0.409, 23.289], [2.37, 8.396, 19.246], [6.457, 4.845, 23.708], [5.018, 4.848, 22.18], [9.737, 4.837, 19.956], [0.879, 3.096, 21.9], [2.057, 4.971, 19.763], [3.046, 1.012, 15.0], [2.355, 3.099, 23.287], [5.013, 8.348, 22.187], [6.452, 8.344, 23.715], [3.6, -0.395, 21.705], [2.321, 1.4, 13.137], [7.534, 4.344, 16.018], [7.313, 6.377, 18.329], [7.579, 8.399, 19.858], [6.875, 1.609, 13.327], [4.392, 4.918, 13.61], [10.112, 2.954, 18.07], [10.694, 5.269, 13.588], [6.119, 1.494, 18.151], [4.794, 6.534, 18.107], [9.947, 9.199, 14.049], [4.9, -0.491, 18.156], [4.194, 6.74, 12.455], [8.151, 0.158, 14.317], [5.676, 8.128, 16.407], [4.799, 0.876, 12.716], [10.278, 6.612, 18.068], [1.079, 8.519, 17.268], [7.292, 7.328, 12.379], [6.108, 3.506, 13.916], [3.967, 4.908, 10.256], [0.858, 4.824, 18.067], [0.746, -0.297, 13.068]]}, "notes_on_the_results": {"known_limit": "Where our DFT code holds a lanthanide's 4f shell in the core, it uses pslibrary's PAW files with an added f projector. That projector was set by agreement with VASP, so a repeat in VASP isn't wholly independent. "}, "run_times": ["melt and quench of 2 cells with the learned potential PET-MAD, 64 runs (167 atoms): 2,405 to 5,706 s each on 4 vCPUs (AMD EPYC, Intel Xeon).", "r²SCAN relaxation in our DFT code, 128 runs (167 atoms): 357 to 2,439 s each on 16 vCPUs (AMD EPYC, Intel Xeon).", "HSE06 single point in our DFT code, 4 runs (167 atoms): 671 to 1,507 s each on 16 vCPUs (AMD EPYC, Intel Xeon)."]}